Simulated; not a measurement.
{"material": "amorphous Hf₇₄Si₂₆ oxide", "family": "amorphous high-κ oxides", "design": {"base": "Hf", "second": "Si", "second_percent": 26, "third": null, "third_percent": 0, "fourth": null, "fourth_percent": 0, "nitrogen": 0}, "nominal_atomic_percent": {"Hf": 24.67, "O": 66.67, "Si": 8.67}, "method": "One cell of this glass, which learned potentials quenched from the melt and DFT then relaxed. One cell's values scatter about the glass's. Springs kept the hot anions from pairing. So fast a quench leaves more disorder than a real glass has, and the composition may really crystallise or unmix. VASP then calculated the cells in r²SCAN+rVV10 at one k-point, without spin. A learned potential proposes how the ions follow a strain or a field, and directions in which it slides are pinned. That can leave one cell's modulus a fifth too high. The moduli are Voigt's averages, an upper bound. Neighbours are counted within 1.32 times the cation's usual distance to its three nearest anions, and their means are over the cations. The mean bond length averages each kind of bond's median. The formation energy is from the elements' crystals and molecules, with no correction. The electrons' responses are plain r²SCAN's. The spectrum is of independent electrons on a finer mesh, with the empty bands raised by HSE06's shift. Tauc's line is fitted where α is 30,000 to 200,000 per cm, and no gap is given where it ends well below the cells' lowest transitions. The index is at 633 nm, from ε∞ in a finite field, with that spectrum's dispersion.", "check_against_measurements": {"summary": "Against measurements on dense films and bulk glasses of oxides and oxynitrides, this method's mean error, and its root-mean-square error in a change, were: density 1% low and 5% (45 cases); Young's modulus 18% low and 21% (29 cases); index 1% high and 3% (34 cases); dielectric constant κ 3% low and 37% (76 cases); Tauc gap 13% low and 23% (31 cases, and 1 with no value). Over amorphous materials of all sorts, they were 1% high and 2% for 50 bond lengths, and 1% high and 13% for 53 coordination numbers. No formation energy or thermal conductivity was compared.", "properties": {"density": {"bar": "met", "least_change_taken_as_resolved": "12%"}, "Young's modulus": {"bar": "missed, with an error in a change of 21% (23% among films), against a bar of 11% and 64% for predicting no change", "least_change_taken_as_resolved": "26%"}, "refractive index": {"bar": "missed, with an error in a change of 4.1% among films, against a bar of 3.5% and 19% for predicting no change", "least_change_taken_as_resolved": "7%"}, "dielectric constant κ": {"bar": "missed, with an error in a change of 37% (45% among films), against a bar of 15% and 90% for predicting no change", "least_change_taken_as_resolved": "57%"}, "Tauc gap": {"bar": "missed, with an error in a change of 23%, against a bar of 9% and 39% for predicting no change", "least_change_taken_as_resolved": "26%"}, "mean bond length": {"bar": "missed, with an error in a change of 2.7% among films, against a bar of 2% and 22% for predicting no change", "least_change_taken_as_resolved": "4%"}, "mean coordination number": {"bar": "missed, with an error in a change of 13% (15% among films), against a bar of 10% and 69% for predicting no change", "least_change_taken_as_resolved": "17%"}}}, "atoms_in_the_cell": {"Hf": 25, "O": 68, "Si": 9}, "density_g_per_cm3": 7.301, "youngs_modulus_gpa": 115.875, "mean_coordination": 5.588, "mean_bond_length_angstrom": 2.005, "formation_energy_ev_per_atom": -3.498, "bulk_modulus_gpa": 97.077, "shear_modulus_gpa": 44.531, "failures": [], "structure_from_the_learned_potential": {"cubic_cell_side_angstrom": 10.971, "positions_angstrom": {"Hf": [[0.263, 8.176, 0.35], [9.55, 8.858, 8.463], [6.986, 4.123, 3.968], [2.904, 6.133, 2.544], [5.622, 7.385, 0.591], [0.989, 6.855, 5.725], [4.85, 7.161, 5.132], [3.443, 6.301, 8.293], [6.25, 8.066, 8.543], [4.347, 0.086, 8.854], [10.805, 5.163, 8.979], [10.646, 9.878, 5.314], [10.717, 5.191, 3.091], [2.135, 3.125, 2.107], [8.582, 6.19, 0.235], [10.582, 1.435, 8.099], [10.706, 1.578, 3.401], [1.748, 9.525, 7.79], [8.542, 7.264, 3.409], [1.582, 0.274, 10.492], [1.866, 9.308, 2.929], [7.203, 9.365, 5.49], [10.361, 2.716, 0.237], [2.691, 1.276, 6.371], [8.892, 10.868, 0.359]], "O": [[9.97, 7.116, 9.8], [1.432, 4.967, 1.722], [2.509, 3.423, 5.714], [3.459, 10.244, 3.427], [10.86, 8.297, 6.845], [7.68, 4.614, 5.834], [9.703, 0.85, 5.063], [5.856, 9.898, 8.985], [6.608, 3.404, 7.931], [3.31, 4.217, 3.502], [7.24, 10.663, 1.315], [3.483, 7.642, 3.768], [2.894, 9.815, 9.517], [0.572, 5.019, 6.803], [3.599, 1.074, 10.485], [1.025, 8.479, 4.558], [3.35, 5.786, 5.888], [8.48, 5.182, 3.194], [4.205, 4.492, 8.274], [10.867, 3.627, 4.596], [1.692, 7.613, 1.73], [10.065, 6.605, 4.584], [1.676, 1.808, 3.498], [1.534, 0.759, 8.427], [10.053, 4.747, 10.862], [2.392, 7.735, 7.148], [4.623, 7.273, 9.68], [1.397, 5.817, 4.086], [1.672, 5.966, 9.204], [3.502, 10.482, 7.187], [7.374, 0.26, 6.143], [1.394, 10.69, 6.047], [10.009, 6.734, 1.748], [7.295, 4.702, 0.046], [8.371, 2.262, 0.089], [4.263, 1.921, 7.797], [4.967, 3.517, 5.881], [10.022, 10.58, 7.376], [8.808, 2.417, 6.998], [10.632, 3.317, 2.188], [5.136, 9.124, 1.358], [6.732, 3.256, 2.129], [0.314, 10.545, 3.491], [5.878, 2.363, 10.722], [10.933, 3.163, 9.152], [7.82, 8.479, 7.219], [7.224, 7.285, 10.072], [0.436, 9.25, 9.472], [5.194, 7.124, 7.147], [4.884, 0.794, 1.692], [8.876, 9.129, 4.413], [7.673, 2.326, 4.504], [10.485, 0.824, 10.086], [9.996, 1.019, 1.642], [5.092, 9.316, 5.484], [1.359, 2.046, 0.518], [1.364, 9.935, 0.984], [6.04, 10.483, 3.599], [4.208, 0.973, 5.132], [5.273, 5.329, 4.333], [7.375, 7.158, 1.664], [0.692, 2.259, 6.606], [8.936, 4.879, 8.153], [8.483, 9.954, 9.599], [6.818, 7.536, 4.506], [9.752, 9.184, 0.98], [4.466, 6.101, 1.373], [3.814, 3.146, 1.138]], "Si": [[7.997, 3.957, 7.241], [3.831, 4.408, 5.06], [8.309, 1.472, 5.674], [5.042, 3.355, 7.516], [4.562, 1.893, 0.557], [5.808, 10.475, 1.952], [7.076, 3.179, 0.555], [4.617, 10.554, 4.474], [0.871, 3.698, 5.878]]}}, "structure_relaxed_by_dft": {"cubic_cell_side_angstrom": 10.969, "positions_angstrom": {"Hf": [[0.266, 8.176, 0.354], [9.553, 8.838, 8.454], [6.985, 4.125, 3.955], [2.895, 6.135, 2.551], [5.63, 7.379, 0.592], [1.011, 6.855, 5.727], [4.845, 7.166, 5.13], [3.452, 6.311, 8.284], [6.253, 8.044, 8.543], [4.358, 0.089, 8.851], [10.801, 5.158, 8.983], [10.646, 9.872, 5.318], [10.705, 5.188, 3.089], [2.128, 3.121, 2.114], [8.586, 6.19, 0.242], [10.57, 1.428, 8.109], [10.69, 1.578, 3.41], [1.746, 9.528, 7.791], [8.551, 7.285, 3.411], [1.589, 0.266, 10.485], [1.855, 9.309, 2.934], [7.195, 9.352, 5.502], [10.367, 2.711, 0.239], [2.678, 1.273, 6.365], [8.901, 10.863, 0.356]], "O": [[9.976, 7.109, 9.791], [1.43, 4.965, 1.725], [2.504, 3.429, 5.722], [3.451, 10.248, 3.433], [10.879, 8.296, 6.853], [7.664, 4.614, 5.827], [9.714, 0.845, 5.082], [5.866, 9.887, 8.943], [6.611, 3.399, 7.935], [3.297, 4.213, 3.504], [7.226, 10.677, 1.284], [3.459, 7.644, 3.782], [2.902, 9.818, 9.515], [0.563, 5.018, 6.8], [3.589, 1.075, 10.481], [1.008, 8.47, 4.549], [3.338, 5.789, 5.891], [8.478, 5.189, 3.193], [4.215, 4.504, 8.283], [10.837, 3.624, 4.605], [1.684, 7.607, 1.739], [10.065, 6.611, 4.578], [1.665, 1.813, 3.524], [1.518, 0.748, 8.423], [10.059, 4.745, 10.868], [2.42, 7.749, 7.135], [4.628, 7.269, 9.676], [1.39, 5.804, 4.089], [1.671, 5.983, 9.178], [3.495, 10.496, 7.19], [7.371, 0.26, 6.13], [1.401, 10.684, 6.034], [10.015, 6.726, 1.75], [7.296, 4.706, 0.049], [8.376, 2.265, 0.076], [4.261, 1.923, 7.804], [4.961, 3.52, 5.888], [10.042, 10.562, 7.366], [8.805, 2.417, 6.992], [10.647, 3.309, 2.193], [5.138, 9.117, 1.365], [6.736, 3.242, 2.123], [0.307, 10.548, 3.492], [5.872, 2.367, 10.706], [10.936, 3.157, 9.155], [7.825, 8.466, 7.226], [7.238, 7.288, 10.077], [0.445, 9.243, 9.473], [5.204, 7.113, 7.137], [4.878, 0.806, 1.689], [8.869, 9.133, 4.429], [7.716, 2.336, 4.477], [10.484, 0.819, 10.091], [9.99, 1.015, 1.643], [5.083, 9.314, 5.486], [1.357, 2.033, 0.525], [1.352, 9.928, 0.984], [6.037, 10.478, 3.595], [4.214, 0.981, 5.137], [5.262, 5.328, 4.327], [7.374, 7.156, 1.67], [0.685, 2.253, 6.612], [8.938, 4.875, 8.154], [8.506, 9.974, 9.573], [6.812, 7.537, 4.5], [9.728, 9.164, 0.986], [4.467, 6.107, 1.387], [3.805, 3.154, 1.132]], "Si": [[7.996, 3.955, 7.235], [3.826, 4.407, 5.059], [8.314, 1.473, 5.666], [5.039, 3.353, 7.524], [4.555, 1.902, 0.549], [5.803, 10.483, 1.946], [7.076, 3.174, 0.543], [4.615, 10.557, 4.477], [0.861, 3.693, 5.877]]}}, "run_times": ["melt and quench on the learned potential PET-MAD-S 1.6, 6 runs (99 to 102 atoms): 3,770 to 7,107 s each on 4 vCPUs (AMD EPYC, Intel Xeon).", "r²SCAN+rVV10 relaxation in VASP, 6 runs (99 to 102 atoms): 357 to 834 s each on 16 vCPUs (AMD EPYC, Intel Xeon).", "r²SCAN response to a field in VASP, 4 runs (99 to 102 atoms): 1,188 to 1,568 s each on 16 vCPUs (AMD EPYC, Intel Xeon).", "r²SCAN+rVV10 force constants in VASP, 4 runs (99 to 102 atoms): 499 to 598 s each on 16 vCPUs (AMD EPYC, Intel Xeon).", "r²SCAN+rVV10 elastic constants in VASP, 6 runs (99 to 102 atoms): 722 to 1,341 s each on 16 vCPUs (AMD EPYC, Intel Xeon).", "HSE06 levels in VASP, 4 runs (99 to 102 atoms): 224 to 333 s each on 16 vCPUs (AMD EPYC, Intel Xeon).", "r²SCAN optical spectrum in VASP, 4 runs (99 to 102 atoms): 424 to 1,072 s each on 16 vCPUs (AMD EPYC, Intel Xeon)."]}